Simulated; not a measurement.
{"formula": "Nd2CuO4", "space_group": "Cmce", "property": "Bader charges", "method": {"name": "r²SCAN+U (U = 3 eV on Cu), with Bader's analysis of the density", "program": "our DFT code", "known_error": "In our tests on ten compounds of lanthanides with 4f in the core, our DFT code's charge on the lanthanide was 0.03 to 0.08 e higher than VASP's, and no other element's differed by more."}, "notes": ["Sites are numbered by element in the order of the structure's list, and are given only where an element's atoms differ by 0.05 e or more.", "A Bader charge is not an oxidation state: in a salt it's usually smaller, and in an alloy it also counts how the atoms share the space.", "Our own script averages the atoms' charges, and gives any maximum of the density on a bond between two like atoms of a non-metal or metalloid to those atoms.", "The remaining notes are on the crystal's structure and ground state.", "A real form can lie above another if it is made at high pressure or temperature. DFT can also misrank two forms, as r²SCAN puts rutile above anatase, and hcp Co above bcc.", "Nd is calculated as trivalent, with its 4f electrons held in the core, so their moment and levels are left out. Its PAW file is pslibrary's, regenerated with an added f projector that was set by agreement with VASP.", "In our tests on ten oxides and oxychlorides of divalent Cu, the gap in r²SCAN with a U missed measured ones by 0.4 eV on average, and was from 1.0 too narrow to 0.4 too wide.", "r²SCAN+U can choose the wrong magnetic order, or give one to a crystal that really has none."], "values": {"mean_charges_e": {"Nd": 2.16, "Cu": 1.15, "O": -1.37}, "charges_of_unlike_sites_e": {"O1": -1.32, "O2": -1.42}, "mean_basin_volumes_Å3": {"Nd": 16.4, "Cu": 8.2, "O": 12.7}}, "structure": {"cell": {"a": 5.244, "b": 12.771, "c": 5.489}, "sites": [["Nd", "8f", 0, 0.1385, 0.4847], ["Cu", "4a", 0, 0, 0], ["O", "8e", 0.25, 0.4849, 0.25], ["O", "8f", 0, 0.1853, 0.0653]], "relaxed_in": "r²SCAN+U (U = 3 eV on Cu)", "starting_structure": "a calculated one from the Materials Project"}, "ground_state": {"method": "r²SCAN+U", "program": "our DFT code", "energy_above_hull_meV_per_atom": 43, "magnetic_order_without_4f_moments": "antiferromagnetic"}, "notes_on_the_results": {"notes": ["The remaining notes are on the crystal's structure and ground state.", "The crystal lies 43 meV per atom above another structure of this formula, a measured one (COD 2101454) in space group I4/mmm."]}, "run_times": {"this_property": ["Our DFT code, r²SCAN+U single point with Bader charges (14 atoms, 200 k-points, spin-polarised): 25 s on 16 vCPUs (AMD EPYC)."]}}